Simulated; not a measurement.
{"material": "Ni(111) on TaN-ended TaN(0001) (ε-TaN structure)", "family": "metal films on conducting carbides and nitrides", "design": {"metal": "Ni(111)", "substrate": "epsilon-TaN(0001):TaN"}, "interface": "Ni(111) on TaN-ended TaN(0001) (ε-TaN structure)", "metal_structure": "fcc", "model": "A clean film on a clean face, at 0 K. It is strained to a common cell with at least six of its atoms to a layer, and never to a smaller one or a multiple of that, even where the two lattices match, so it usually meets the face at many different sites. The work of adhesion is the work to part them, or twice the metal's surface energy if that is less. The contact angle follows from it by the Young–Dupré equation.", "method": "r²SCAN+rVV10 with PAW at 450 eV, in the DFT code. The learned potential PET-MAD searched for the face's reconstruction and the film's placing, and DFT relaxed the lowest that it found, with the ceramic's lower half held and the film's outer layers rigid. There is no dipole correction. Each material's crystal and surface energy, and an insulator's band edges, were calculated once beforehand, and aren't among this design's timed runs.", "check_against_measurements": {"summary": "The work of adhesion was compared with published wetting, mostly read at second hand (Samsonov 1980, Xiao 1996, Nicholas 1998, Frage 2002, and others). Nearly all is of liquid drops, whose works were divided by 0.78, the median ratio of the liquids' measured tensions to the calculated surface energies. Only six pairs on these crystals were scored, too few for a verdict. Changes between Ag, Cu, Co and Ni on TiN were 0.89 J/m² off, against 1.68 for predicting none. The one change of substrate was 2.7 J/m² off, against a single doubtful angle for Co on ZrN, so the least change is supported only for a change of metal. On TiN and TiC, Ag, Cu, Co and Sn came out 0.5 to 1.2 J/m² too high. Pairs that reacted in the laboratory or were disputed were left out, though some are allowed here, such as Co on TiC. The angle was not scored, and the height is unchecked. Those six are all on the rock salt structure. Two that were found later, Cu on Mo₂C and Ag on Ti₂SnC, were missed by 0.1 and 0.2 J/m². The second was calculated to wet fully, so its value is just twice silver's surface energy. The other structures are unchecked, as are films of Sb, Bi and compounds.", "properties": {"work of adhesion": {"bar": "missed, with an error in a change of 1.30 J/m² where at most 0.45 was allowed, on 4 independent changes where 8 were needed", "least_change_taken_as_resolved": "1.5 J/m²"}}}, "warnings": ["This face's ending names its highest atoms, or an ionic crystal's highest cation, which needn't make up its whole outer plane.", "The pair was screened for reactions by a potential with no spin, which can miss this metal's."], "caution": "Some of these results are doubtful; see the notes after them.", "work_of_adhesion_J_per_m2": 2.77, "work_to_part_J_per_m2": 2.77, "work_to_part_before_sides_relax_J_per_m2": 3.41, "work_to_part_by_PET_MAD_J_per_m2": 2.47, "given_back_as_sides_relax_J_per_m2": {"film": 0.33, "ceramic": 0.32}, "contact_angle_degrees": 83, "metal_surface_energy_J_per_m2": 2.47, "ceramic_surface_energy_mean_of_both_faces_J_per_m2": 3.96, "first_layer_above_highest_ceramic_atom_angstrom": 1.92, "first_layer_to_nearest_ceramic_atom": {"Ni–Ta": {"least_angstrom": 2.41, "mean_angstrom": 2.77, "film_atoms": 13, "film_atoms_near_the_least": 6, "near_means_within_angstrom": 0.35}, "Ni–N": {"least_angstrom": 1.96, "mean_angstrom": 2.18, "film_atoms": 13, "film_atoms_near_the_least": 9, "near_means_within_angstrom": 0.35}}, "in_the_top_angstrom_of_a_cell_of_the_bare_face": "1 Ta and 3 N", "area_angstrom2": 70.0, "film_principal_strains": [0.017, 0.017], "angle_as_laid_between_film_shortest_in_plane_bond_and_face_shortest_repeat_degrees": 16.1, "k_mesh": [3, 3, 1], "crystals": ["TaN is indexed in P-62m, with a = 5.189 Å, c = 2.904 Å, as DFT relaxed it. It started from the Crystallography Open Database's entry 2106407, which PET-MAD relaxed first."], "structure_relaxed_by_PET_MAD": {"cell_angstrom": [[7.784, 4.494, 0.0], [-7.784, 4.494, 0.0], [0.0, 0.0, 26.071]], "elements": ["Ta", "Ta", "Ta", "N", "N", "N", "N", "N", "N", "N", "N", "N", "Ta", "Ta", "Ta", "Ta", "Ta", "Ta", "Ta", "Ta", "Ta", "N", "N", "N", "N", "N", "N", "N", "N", "N", "Ta", "Ta", "Ta", "Ta", "Ta", "Ta", "Ta", "Ta", "Ta", "N", "N", "N", "N", "N", "N", "N", "N", "N", "Ta", "Ta", "Ta", "Ta", "Ta", "Ta", "Ni", "Ni", "Ni", "Ni", "Ni", "Ni", "Ni", "Ni", "Ni", "Ni", "Ni", "Ni", "Ni", "Ni", "Ni", "Ni", "Ni", "Ni", "Ni", "Ni", "Ni", "Ni", "Ni", "Ni", "Ni", "Ni", "Ni", "Ni", "Ni", "Ni", "Ni", "Ni", "Ni", "Ni", "Ni", "Ni", "Ni", "Ni", "Ni", "Ni", "Ni", "Ni", "Ni", "Ni", "Ni", "Ni", "Ni", "Ni", "Ni", "Ni", "Ni", "Ni"], "positions_angstrom": [[-2.518, 4.522, 12.659], [-0.075, 0.049, 12.657], [2.579, 4.403, 12.656], [-0.496, 4.496, 12.664], [-5.88, 4.438, 12.622], [4.57, 4.531, 12.671], [-1.058, 1.815, 12.665], [1.682, 6.168, 12.624], [-3.623, 6.184, 12.675], [-3.597, 2.863, 12.623], [-0.961, 7.249, 12.676], [1.544, 2.667, 12.668], [-2.607, 1.52, 11.329], [0.024, 5.986, 11.331], [2.577, 1.475, 11.331], [-0.003, 2.993, 11.312], [-5.193, 2.993, 11.317], [5.185, 2.994, 11.362], [-2.58, 4.506, 9.769], [-0.019, 0.005, 9.768], [2.598, 4.475, 9.768], [-0.556, 4.501, 9.803], [-5.781, 4.49, 9.807], [4.617, 4.494, 9.821], [-1.025, 1.759, 9.801], [1.597, 6.23, 9.806], [-3.606, 6.243, 9.82], [-3.602, 2.762, 9.807], [-1.013, 7.236, 9.822], [1.58, 2.726, 9.802], [-2.594, 1.498, 8.369], [-0.0, 5.992, 8.369], [2.594, 1.498, 8.369], [-0.0, 2.996, 8.369], [-5.189, 2.996, 8.369], [5.189, 2.996, 8.369], [-2.595, 4.494, 6.877], [-0.0, 0.001, 6.877], [2.594, 4.494, 6.877], [-0.566, 4.495, 6.921], [-5.755, 4.495, 6.921], [4.623, 4.495, 6.921], [-1.014, 1.757, 6.923], [1.58, 6.251, 6.923], [-3.609, 6.251, 6.923], [-3.61, 2.737, 6.92], [-1.015, 7.231, 6.92], [1.58, 2.737, 6.92], [-2.594, 1.499, 5.5], [0.0, 5.993, 5.5], [2.595, 1.499, 5.5], [-0.002, 2.997, 5.5], [2.592, 7.49, 5.5], [5.187, 2.997, 5.5], [-0.317, 6.859, 14.468], [1.72, 8.628, 14.509], [-0.782, 9.206, 14.897], [-3.2, 9.769, 14.467], [2.034, 6.16, 14.51], [3.505, 10.31, 14.469], [1.106, 11.076, 14.46], [-1.333, 11.465, 14.459], [4.02, 7.664, 14.51], [-2.6, 7.48, 14.621], [2.778, 12.69, 14.897], [8.004, 8.892, 14.459], [5.77, 9.535, 14.901], [0.757, 5.739, 16.532], [2.587, 7.479, 16.538], [0.271, 8.138, 16.624], [-2.258, 8.859, 16.645], [-4.608, 9.638, 16.625], [4.316, 9.154, 16.625], [1.997, 9.934, 16.533], [-0.361, 10.623, 16.634], [5.008, 6.762, 16.532], [6.208, 10.985, 16.647], [3.814, 11.579, 16.645], [1.336, 12.34, 16.632], [6.785, 8.456, 16.633], [1.79, 4.712, 18.57], [3.586, 6.44, 18.57], [1.191, 7.132, 18.57], [-1.204, 7.823, 18.57], [-3.599, 8.514, 18.57], [5.382, 8.169, 18.57], [2.987, 8.86, 18.57], [0.592, 9.551, 18.57], [-1.803, 10.243, 18.57], [7.178, 9.897, 18.57], [4.783, 10.588, 18.57], [2.388, 11.28, 18.57], [-0.007, 11.971, 18.57], [-0.206, 6.786, 20.571], [1.59, 8.514, 20.571], [-0.805, 9.206, 20.571], [-3.2, 9.897, 20.571], [2.189, 6.095, 20.571], [3.386, 10.243, 20.571], [0.991, 10.934, 20.571], [-1.404, 11.625, 20.571], [3.985, 7.823, 20.571], [-2.601, 7.477, 20.571], [2.787, 12.662, 20.571], [8.176, 8.86, 20.571], [5.781, 9.551, 20.571]]}, "structure_relaxed_by_DFT": {"cell_angstrom": [[7.784, 4.494, 0.0], [-7.784, 4.494, 0.0], [0.0, 0.0, 26.071]], "elements": ["Ta", "Ta", "Ta", "N", "N", "N", "N", "N", "N", "N", "N", "N", "Ta", "Ta", "Ta", "Ta", "Ta", "Ta", "Ta", "Ta", "Ta", "N", "N", "N", "N", "N", "N", "N", "N", "N", "Ta", "Ta", "Ta", "Ta", "Ta", "Ta", "Ta", "Ta", "Ta", "N", "N", "N", "N", "N", "N", "N", "N", "N", "Ta", "Ta", "Ta", "Ta", "Ta", "Ta", "Ni", "Ni", "Ni", "Ni", "Ni", "Ni", "Ni", "Ni", "Ni", "Ni", "Ni", "Ni", "Ni", "Ni", "Ni", "Ni", "Ni", "Ni", "Ni", "Ni", "Ni", "Ni", "Ni", "Ni", "Ni", "Ni", "Ni", "Ni", "Ni", "Ni", "Ni", "Ni", "Ni", "Ni", "Ni", "Ni", "Ni", "Ni", "Ni", "Ni", "Ni", "Ni", "Ni", "Ni", "Ni", "Ni", "Ni", "Ni", "Ni", "Ni", "Ni", "Ni"], "positions_angstrom": [[-2.532, 4.506, 12.551], [-0.045, 0.045, 12.552], [2.574, 4.432, 12.551], [-0.525, 4.504, 12.633], [-5.86, 4.451, 12.604], [4.562, 4.516, 12.643], [-1.046, 1.786, 12.632], [1.666, 6.181, 12.604], [-3.599, 6.185, 12.643], [-3.594, 2.845, 12.604], [-0.965, 7.27, 12.643], [1.568, 2.694, 12.634], [-2.61, 1.516, 11.334], [0.023, 5.993, 11.334], [2.584, 1.475, 11.335], [-0.001, 2.995, 11.318], [-5.19, 2.995, 11.322], [5.188, 2.995, 11.357], [-2.584, 4.502, 9.755], [-0.013, 0.005, 9.755], [2.596, 4.479, 9.755], [-0.548, 4.499, 9.802], [-5.762, 4.49, 9.803], [4.628, 4.492, 9.813], [-1.028, 1.769, 9.803], [1.587, 6.246, 9.802], [-3.611, 6.255, 9.813], [-3.609, 2.744, 9.802], [-1.018, 7.227, 9.813], [1.576, 2.718, 9.803], [-2.594, 1.498, 8.369], [0.0, 5.992, 8.369], [2.594, 1.498, 8.369], [0.0, 2.996, 8.369], [-5.189, 2.996, 8.369], [5.189, 2.996, 8.369], [-2.595, 4.494, 6.877], [-0.0, 0.001, 6.877], [2.594, 4.494, 6.877], [-0.566, 4.495, 6.921], [-5.755, 4.495, 6.921], [4.623, 4.495, 6.921], [-1.014, 1.757, 6.923], [1.58, 6.251, 6.923], [-3.609, 6.251, 6.923], [-3.61, 2.737, 6.92], [-1.015, 7.231, 6.92], [1.58, 2.737, 6.92], [-2.594, 1.499, 5.5], [0.0, 5.993, 5.5], [2.595, 1.499, 5.5], [-0.002, 2.997, 5.5], [2.592, 7.49, 5.5], [5.187, 2.997, 5.5], [-0.286, 6.87, 14.461], [1.693, 8.612, 14.521], [-0.79, 9.234, 14.834], [-3.22, 9.793, 14.462], [2.066, 6.143, 14.522], [3.499, 10.284, 14.461], [1.084, 11.049, 14.466], [-1.351, 11.502, 14.466], [4.018, 7.7, 14.521], [-2.597, 7.484, 14.522], [2.767, 12.668, 14.832], [8.043, 8.891, 14.466], [5.8, 9.538, 14.834], [0.765, 5.756, 16.52], [2.592, 7.484, 16.532], [0.247, 8.156, 16.589], [-2.244, 8.859, 16.602], [-4.602, 9.61, 16.589], [4.347, 9.178, 16.589], [2.009, 9.93, 16.52], [-0.359, 10.627, 16.606], [5.002, 6.766, 16.52], [6.201, 10.984, 16.602], [3.818, 11.596, 16.602], [1.345, 12.344, 16.606], [6.79, 8.468, 16.606], [1.793, 4.718, 18.553], [3.59, 6.446, 18.553], [1.194, 7.138, 18.553], [-1.2, 7.829, 18.553], [-3.595, 8.52, 18.553], [5.386, 8.175, 18.553], [2.991, 8.866, 18.553], [0.596, 9.557, 18.553], [-1.799, 10.249, 18.553], [7.182, 9.903, 18.553], [4.787, 10.594, 18.553], [2.392, 11.286, 18.553], [-0.003, 11.977, 18.553], [-0.202, 6.792, 20.555], [1.594, 8.52, 20.555], [-0.801, 9.212, 20.555], [-3.196, 9.903, 20.555], [2.192, 6.101, 20.555], [3.39, 10.249, 20.555], [0.995, 10.94, 20.555], [-1.4, 11.631, 20.555], [3.989, 7.829, 20.555], [-2.597, 7.483, 20.555], [2.791, 12.668, 20.555], [8.18, 8.866, 20.555], [5.785, 9.557, 20.555]]}, "notes_on_the_results": {"warnings": ["Some of the ceramic's atoms have moments in the joined cell, so its bare slab was relaxed with spin too, from those moments. That lowered it by 0.19 J/m², with moments that ended at up to 0.33 μB. The work to part allows for this, though only roughly, since the two cells' moments needn't be arranged alike. The ceramic's surface energy doesn't."]}, "run_times": ["search of a film's placings with PET-MAD (106 atoms): 79 s on 16 vCPUs (AMD EPYC).", "r²SCAN+rVV10 relaxation of a slab (106 atoms): 506 s on 60 vCPUs (AMD EPYC).", "r²SCAN+rVV10 relaxation of a slab, 5 runs (52 to 54 atoms): 39 to 438 s each on 16 vCPUs (AMD EPYC, Intel Xeon)."]}